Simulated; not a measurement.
{"formula": "Sc3Os2Al", "space_group": "P4/mmm", "property": "Bader charges", "method": {"name": "r²SCAN, with Bader's analysis of the density", "program": "our DFT code", "known_error": "In our tests on over 100 crystals, our DFT code's and VASP's mean charges of an element differed by 0.01 e in the median, and by about 0.3 e at most, in perchlorates, where our DFT code's match a calculation with all the electrons."}, "notes": ["Sites are numbered by element in the order of the structure's list, and are given only where an element's atoms differ by 0.05 e or more.", "A Bader charge is not an oxidation state: in a salt it's usually smaller, and in an alloy it also counts how the atoms share the space.", "Our own script averages the atoms' charges, and gives any maximum of the density on a bond between two like atoms of a non-metal or metalloid to those atoms.", "Electrons between the atoms, as in an electride, count as an atom's unless the density has a maximum there.", "The values leave out spin–orbit coupling."], "structure": {"cell": {"a": 3.287, "c": 9.69}, "sites": [["Sc", "1a", 0, 0, 0], ["Sc", "2g", 0, 0, 0.3137], ["Os", "2h", 0.5, 0.5, 0.1672], ["Al", "1d", 0.5, 0.5, 0.5]], "relaxed_in": "r²SCAN", "starting_structure": "a calculated one, made by putting other elements into a structure from the Materials Project or the Crystallography Open Database and relaxing it with the learned potential PET-OMat"}, "values": {"mean_charges_e": {"Sc": 1.5, "Os": -1.83, "Al": -0.82}, "charges_of_unlike_sites_e": {"Sc1": 1.56, "Sc2": 1.46}, "mean_basin_volumes_Å3": {"Sc": 10.3, "Os": 25.4, "Al": 23.2}}, "ground_state": {"method": "r²SCAN", "program": "our DFT code", "energy_above_hull_meV_per_atom": 30, "magnetic_order": "none"}, "run_times": {"this_property": ["Our DFT code, r²SCAN single point with Bader charges (6 atoms, 864 k-points): 8 s on 4 vCPUs (AMD EPYC)."]}}